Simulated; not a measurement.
{"formula": "NiPdF6", "space_group": "R-3", "property": "Bader charges", "method": {"name": "r²SCAN+U (U = 2.4 eV on Ni), with Bader's analysis of the density", "program": "our DFT code", "known_error": "In our tests on over 100 crystals, our DFT code's and VASP's mean charges of an element differed by 0.01 e in the median, and by about 0.3 e at most, in perchlorates, where our DFT code's match a calculation with all the electrons."}, "notes": ["A Bader charge is not an oxidation state: in a salt it's usually smaller, and in an alloy it also counts how the atoms share the space.", "Our own script averages the atoms' charges, and gives any maximum of the density on a bond between two like atoms of a non-metal or metalloid to those atoms.", "The remaining notes are on the crystal's structure and ground state.", "In our tests on five chlorides and bromides, the gap in r²SCAN with a U was up to 1.5 eV too narrow. We have tested no fluoride, whose gap may be several eV too narrow.", "r²SCAN+U can choose the wrong magnetic order, or give one to a crystal that really has none."], "structure": {"cell": {"a": 4.897, "c": 13.542}, "sites": [["Ni", "3a", 0, 0, 0], ["Pd", "3b", 0, 0, 0.5], ["F", "18f", -0.0077, 0.3449, 0.751]], "relaxed_in": "r²SCAN+U (U = 2.4 eV on Ni)", "starting_structure": "a calculated one from the Materials Cloud three-dimensional crystals database, as copied in the data set Massive Atomic Diversity"}, "values": {"mean_charges_e": {"Ni": 1.57, "Pd": 1.92, "F": -0.58}, "mean_basin_volumes_Å3": {"Ni": 8.5, "Pd": 10.4, "F": 12.5}}, "ground_state": {"method": "r²SCAN+U", "program": "our DFT code", "energy_above_hull_meV_per_atom": 0, "magnetic_order": "ferromagnetic"}, "run_times": {"this_property": ["Our DFT code, r²SCAN+U single point with Bader charges (8 atoms, 8×8×8 k-mesh, spin-polarised): 27 s on 4 vCPUs (AMD EPYC)."]}}